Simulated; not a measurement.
{"formula": "Mo3RhB3", "space_group": "Cmcm", "property": "electric field gradients and quadrupole couplings", "method": {"name": "r²SCAN", "program": "dft", "known_error": "In our tests on 74 crystals, 83 quadrupole couplings of various elements lay typically 10% from the measured ones, and within 25% four times in five, though small ones can be far off."}, "notes": ["The gradients are for atoms at rest. Vzz is the tensor's principal value of largest size. A coupling is the size of eQVzz/h, for the isotope's tabulated quadrupole moment Q (Stone, IAEA, INDC(NDS)-0833, 2021). A site's number counts its element's sites in the structure's order."], "caution": "Some of these results are doubtful; see the notes after them.", "values": {"sites": {"Mo1": {"Vzz_1e21_V_per_m2": -3.19, "asymmetry": 0.19, "isotope": "95Mo", "quadrupole_coupling_size_MHz": 1.7, "highest_NQR_line_MHz": 0.506}, "Mo2": {"Vzz_1e21_V_per_m2": 3.74, "asymmetry": 0.29, "isotope": "95Mo", "quadrupole_coupling_size_MHz": 1.99, "highest_NQR_line_MHz": 0.587}, "Rh": {"Vzz_1e21_V_per_m2": 0.67, "asymmetry": 0.41}, "B1": {"Vzz_1e21_V_per_m2": 0.29, "asymmetry": 0.35, "Vzz_axis": "along b", "isotope": "11B", "quadrupole_coupling_size_MHz": 0.284, "highest_NQR_line_MHz": 0.145}, "B2": {"Vzz_1e21_V_per_m2": -0.42, "asymmetry": 0.65, "Vzz_axis": "along a", "isotope": "11B", "quadrupole_coupling_size_MHz": 0.413, "highest_NQR_line_MHz": 0.22}}}, "structure": {"cell": {"a": 3.185, "b": 8.633, "c": 11.091}, "sites": [["Mo", "4c", 0, 0.0009, 0.25], ["Mo", "8f", 0, 0.2857, 0.1141], ["Rh", "4a", 0, 0, 0], ["B", "4c", 0, 0.7085, 0.25], ["B", "8f", 0, 0.4066, 0.6112]], "relaxed_in": "r²SCAN", "starting_structure": "a guess, made by putting other elements into another crystal's structure, and relaxing or resizing it with learned potentials"}, "ground_state": {"method": "r²SCAN", "program": "dft", "energy_above_hull_meV_per_atom": 29, "magnetic_order": "none"}, "notes_on_the_results": {"notes": ["By Löwdin's projections, B1's p orbital along the axis of Vzz holds 0.87 electrons, and the two across it 0.87 each on average; B2's p orbital along the axis of Vzz holds 0.90 electrons, and the two across it 0.86 each on average. These counts move charge from anions to cations, so they compare only between sites with like neighbours, and to about 0.03 electron. In our tests an imbalance of under 0.2 electron followed the gradient poorly.", "At Mo1, Mo2 and Rh, a coarser mesh of k-points may change the gradient by up to a quarter, or by 0.04 × 10²¹ V/m² where it is small."]}, "run_times": {"this_property": ["r²SCAN single point with electric field gradients, 2 runs (14 atoms): 9 s (648 k-points) and 16 s (1,280 k-points) on 16 vCPUs (AMD EPYC).", "r²SCAN single point (14 atoms, 648 k-points): 14 s on 16 vCPUs (AMD EPYC).", "Together these used 10 vCPU-minutes."]}}